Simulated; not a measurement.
{"formula": "SiC", "space_group": "R3m", "property": "relaxed structure and formation energy", "method": {"name": "r²SCAN", "program": "our DFT code", "known_error": "On alloys and other crystals with few anions or none in our tests, it missed measured formation enthalpies by 0.05 eV per atom and volumes by 1.5% on average."}, "notes": ["A learned potential took the relaxation's first steps, and DFT finished it. No distortion of lower symmetry was looked for, except any that an order of spins or orbitals brings, so the crystal may be unstable against one.", "The hull is built from a list of measured and predicted phases of these elements, in the same method. Most of those were relaxed by a learned potential and then loosely by DFT, which in a few left the potential's cell as it was.", "A label such as Si1 counts that element's sites, in the structure's order.", "The formation energy is relative to diamond Si and graphite.", "The list of phases keeps few compounds that are far from stable, so others may well be bound, and the lowest mixture would then be lower.", "The gap in r²SCAN is typically 20 to 30% too narrow, by our tests."], "caution": "Some of these results are doubtful; see the notes after them.", "values": {"formation_energy_eV_per_atom": -0.3, "energy_above_hull_meV_per_atom": 0, "cohesive_energy_eV_per_atom": 6.44, "band_gap_eV": 2.21, "gap_is_direct": false, "least_direct_gap_eV": 3.37, "density_g_per_cm3": 3.22, "volume_Å3_per_atom": 10.33, "magnetic_order": "none", "dimensions_of_bonding": 3, "is_polar": true, "nearest_neighbours_Å": {"Si–C": 1.88}, "neighbours": {"Si1, Si2, Si3, Si4, Si5, Si6 and Si7": "4 C at 1.88 to 1.89 Å [SiC₄ tetrahedron]", "C1, C2, C3, C4, C5, C6 and C7": "4 Si at 1.88 to 1.89 Å"}, "shortest_distances_of_other_pairs_Å": {"Si–Si": 3.08}, "lowest_mixture_of_other_formulas": [{"formula": "C", "share_of_atoms": 0.5}, {"formula": "Si", "share_of_atoms": 0.5}], "energy_above_that_mixture_meV_per_atom": -300}, "measured": ["The measured band gap is 2.85 eV, the lowest indirect exciton gap, at an unstated temperature, taken here to be of the form with space group R3m (quoted by Adachi, Optical Constants of Crystalline and Amorphous Semiconductors, 1999).", "The measured birefringence is 0.0382, for yellow light, by interference fringes in a prism, on a nitrogen-doped crystal (Golightly, The Canadian Mineralogist, 1969).", "A measured gap includes the effects of vibrations and of spin–orbit coupling, which usually narrow it, and an optical one is lower again by the exciton's binding. Where the gap is indirect, a value that isn't said to be direct or indirect may be the lowest direct gap.", "Measured: band gap 2.86 eV (21R, 4.2 K, indirect, exciton gap (exciton binding energy not added)).", "Measured: band gap 2.86 eV (21R, exciton energy gap, at 4.2 or 6 K).", "Measured: band gap 2.85 eV (21R, indirect, exciton energy gap, free-exciton binding energy not added, low temperature, optical absorption and luminescence).", "Measured on SiC (phase not stated): cohesive energy 1230 kJ/mol (enthalpy of atomization).", "Measured on SiC (phase not stated): cohesive energy 6.34 eV per atom (bulk 3D crystal).", "Measured on SiC (phase not stated): cohesive energy 1250 kJ/mol, or 6.478 eV per atom.", "Measured on SiC (phase not stated): density 3.21 g/cm³ (pore-free).", "Measured on SiC (4-layer polytype, P63mc): density 3.19 g/cm³ (ceramic, sintered, mixed 4H/6H, powder with 0.22 wt% O).", "Measured on SiC (4H, P63mc): density 3.2 g/cm³.", "Measured on SiC (β, F-43m): formation enthalpy -65 kJ/mol (298.15 K).", "Measured on SiC (phase not stated): formation enthalpy -65.3 kJ/mol, or -0.338 eV/atom (298 K, marked uncertain).", "Measured on SiC (β, cubic, F-43m): formation enthalpy -65.3 kJ/mol (298 K).", "Measured on SiC (3C, F-43m): smallest direct gap 6.0 eV (298 K).", "Measured on SiC (cubic, F-43m): smallest direct gap 6.0 eV (300 K).", "Measured on SiC (P3m1): volume 10.35 Å³/atom (diffraction).", "Measured on SiC (P3m1): volume 10.34 Å³/atom (diffraction)."], "structure": {"cell": {"a": 3.079, "c": 52.864}, "sites": [["Si", "3a", 0, 0, 0], ["Si", "3a", 0, 0, 0.0953], ["Si", "3a", 0, 0, 0.2381], ["Si", "3a", 0, 0, 0.381], ["Si", "3a", 0, 0, 0.5238], ["Si", "3a", 0, 0, 0.6191], ["Si", "3a", 0, 0, 0.8095], ["C", "3a", 0, 0, 0.0357], ["C", "3a", 0, 0, 0.131], ["C", "3a", 0, 0, 0.2739], ["C", "3a", 0, 0, 0.4168], ["C", "3a", 0, 0, 0.5595], ["C", "3a", 0, 0, 0.6548], ["C", "3a", 0, 0, 0.8453]], "relaxed_in": "r²SCAN", "before_relaxation": {"source": "a calculated one from the Materials Project", "space_group": "R3m", "cell": {"a": 3.077, "c": 52.833}, "sites": [["Si", "3a", 0, 0, 0], ["Si", "3a", 0, 0, 0.0953], ["Si", "3a", 0, 0, 0.2381], ["Si", "3a", 0, 0, 0.381], ["Si", "3a", 0, 0, 0.5238], ["Si", "3a", 0, 0, 0.6191], ["Si", "3a", 0, 0, 0.8095], ["C", "3a", 0, 0, 0.0357], ["C", "3a", 0, 0, 0.131], ["C", "3a", 0, 0, 0.2739], ["C", "3a", 0, 0, 0.4168], ["C", "3a", 0, 0, 0.5595], ["C", "3a", 0, 0, 0.6548], ["C", "3a", 0, 0, 0.8453]]}}, "notes_on_the_results": {"notes": ["Another structure of this formula, a measured one (COD 9010158) in space group P6_3mc, is level with the crystal, and has nearly the same volume.", "Another structure of this formula is level with the crystal within the error of its estimate. The estimate rests on a stored DFT result in VASP's r²SCAN, shifted by a fit to the scale of our DFT code's r²SCAN. Only the shift depends on a structure that a learned potential relaxed.", "No moments survive from a start with parallel spins.", "The band gap is indirect, from Γ to the zone-boundary point k = (0, 0.5, 1). The least direct gap lies at the zone-boundary point k = (0.5, 0, 0.5). Here k is in the reciprocal axes of the conventional cell."]}, "run_times": {"relaxation_and_ground_state": ["The learned potential PET-MAD, first guess at the structure, which DFT may not use (14 atoms): 11 s on 4 vCPUs (Intel Xeon).", "Our DFT code, r²SCAN single point, 2 runs (14 atoms): 7 s (64 k-points, spin-polarised) and 10 s (361 k-points) on 4 vCPUs (AMD EPYC).", "Our DFT code, r²SCAN relaxation (14 atoms, 64 k-points, 6 steps): 14 s on 4 vCPUs (AMD EPYC).", "Our DFT code, r²SCAN single point with band energies, 2 runs (14 atoms, 64 k-points): 5 s (bands at 49 k-points) and 5 s (bands at 35 k-points) on 4 vCPUs (AMD EPYC).", "Together these used 3.5 vCPU-minutes."]}}